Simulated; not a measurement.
{"formula": "Sr6Pd2Cu", "space_group": "C2/m", "property": "orbital make-up of the electronic states", "method": {"name": "r²SCAN+rVV10, with Löwdin's projections of the states", "program": "our DFT code", "known_error": "In our tests on 61 crystals, our DFT code and VASP agreed within 0.05 eV on a centre and 1 point on a share nine times in ten, but another choice of orbitals often changes a share by 10 to 60% of itself, and typically moves a centre by 0.1 eV, or by 0.3 for an early metal's d and 0.7 for a metal's p."}, "notes": ["Our DFT code projects the states on free atoms' orbitals, made orthogonal by Löwdin's method, and our own script averages over energy, so counts and shares are approximate.", "A shell's centre is the mean energy of the middle 80% of its filled states, over all its element's atoms, and its marks are the means around their 10% and 90% points. Its count includes its share of the bonds, so a formally empty shell has one too.", "Energies are from the Fermi level, and states are counted down to −12 eV. A shell may have gaps between its marks, so its centre is a mean and needn't be a level. Weight in a distant band can pull a mark far out, and the centre too.", "Densities of states are of both spins, and are converged to about 5%, except beside narrow peaks and in dips. Those at the Fermi level are averaged over about 0.1 eV, so beside a steep edge they take in its tail.", "The rest of the states lies in shells that aren't named, such as most elements' outer s, or in no orbital, as between the atoms. Most metals' empty p shells aren't projected on, so their neighbours' counts and shares take in part of that weight.", "The empty d shell of Sr is projected on for the shares, and not for the counts.", "The d shell of Sr is wide enough to take in part of the neighbours' states, so its weight at the Fermi level can be too high."], "values": {"filled_shells": {"Pd 4d": {"electrons_per_atom": 9.8, "centre_eV": -2.93, "lower_mark_eV": -3.1, "upper_mark_eV": -2.7}, "Cu 3d": {"electrons_per_atom": 9.9, "centre_eV": -3.08, "lower_mark_eV": -3.2, "upper_mark_eV": -2.9}}, "states_at_the_fermi_level_per_eV_per_atom": 0.55, "mean_states_per_eV_per_atom_in_ranges_from_the_fermi_level": {"−1.5 to 0 eV": 0.45, "−0.3 to 0 eV": 0.42, "0 to 0.3 eV": 0.79, "0 to 1.5 eV": 0.98}, "shares_at_the_fermi_level_percent": {"Sr 4d": 60, "Pd 4d": 2, "the rest": 38}, "states_at_the_fermi_level_per_eV_per_atom_of_its_element": {"Sr 4d": 0.5, "Pd 4d": 0.038, "Cu 3d": 0.022}}, "structure": {"cell": {"a": 18.835, "b": 4.407, "c": 8.605, "beta": 101.3}, "sites": [["Sr", "4i", 0.1656, 0, 0.0918], ["Sr", "4i", 0.1699, 0, 0.5754], ["Sr", "4i", 0.4968, 0, 0.7507], ["Pd", "4i", 0.3342, 0, 0.6686], ["Cu", "2a", 0, 0, 0]], "relaxed_in": "r²SCAN+rVV10", "starting_structure": "a calculated one from the Alexandria database"}, "ground_state": {"method": "r²SCAN+rVV10", "program": "our DFT code", "energy_above_hull_meV_per_atom": 85, "magnetic_order": "none"}, "notes_on_the_results": {"notes": ["Within 1.5 eV of the Fermi level the density of states, per eV and atom and averaged over about 0.1 eV, is highest (1.23) at the upper end of that range. Within 1.5 eV of the Fermi level it is lowest (0.18) at the lower end of that range."]}, "run_times": {"this_property": ["Our DFT code, r²SCAN+rVV10 single point with density of states, 2 runs (9 atoms, 320 k-points, 1,800-point k-mesh for the density of states): 88 s to 2.0 min each on 16 vCPUs (Intel Xeon).", "Of these, the runs added for the analysis of the shells (methods run: r²SCAN+rVV10) used 23 vCPU-minutes.", "Of these, the runs added for the analysis of the Fermi level (methods run: r²SCAN+rVV10) used 33 vCPU-minutes.", "A calculation may also rest on runs that weren't added for it."]}}